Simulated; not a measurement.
{"formula": "CuAlGeSe4", "space_group": "I-4", "property": "surface energy and band edges", "of": {"face": "(1 1 2)", "terminations": ["half a plane of Se, with 3 Se at 0.15 Å beneath it as cut", "half a plane of Se, with CuAlGe at 2.26 Å beneath it as cut"]}, "method": {"name": "r²SCAN on a slab", "program": "dft"}, "notes": ["The cut leaves half of one plane on each side, and a face that ends in a whole plane can have very different values.", "The cut breaks 2.9 Al–Se (2.41 Å), 2.9 Cu–Se (2.43 Å) and 2.9 Ge–Se (2.39 Å) bonds per nm², for the two new faces together.", "The slab's two sides differ, so its energy and stress are their means, and any pair of numbers is in the order of the terminations.", "The slab is bare and stoichiometric. A learned potential (PET-OMat) chose its cut.", "The remaining notes are on the crystal's structure and ground state.", "r²SCAN puts Cu's and Ag's filled d levels too high, so such a compound's gap is typically 0.6 to 1.1 eV too narrow, and can close."], "caution": "Some of these results are doubtful; see the notes after them.", "values": {"mean_surface_energy_J_per_m2": null, "ionisation_energy_eV": null, "electron_affinity_eV": null}, "structure": {"cell": {"a": 5.526, "c": 10.735}, "sites": [["Cu", "2a", 0, 0, 0], ["Al", "2c", 0, 0.5, 0.25], ["Ge", "2b", 0, 0, 0.5], ["Se", "8g", 0.2359, 0.2582, 0.6312]], "relaxed_in": "r²SCAN", "starting_structure": "a calculated one from the Materials Project", "slab": {"atoms": 84, "thickness_A": 19.0, "surface_cell": {"a": 7.82, "b": 13.28, "gamma": 90.0}}}, "ground_state": {"method": "r²SCAN", "program": "dft", "energy_above_hull_meV_per_atom": 0, "magnetic_order": "none"}, "notes_on_the_results": {"notes": ["As cut, the slab has an electric field inside, from a polar cut or from charge that passes between its sides, and it wasn't relaxed. Another termination of this face needn't have one. Such a field tilts a slab's levels, and makes its energy depend on its thickness. So its figures are unreliable, and none is given as a value."], "on_the_method": {"known_error": "None applies, since it gives no value."}}, "run_times": {"this_property": ["The learned potential PET-OMat, first guess at the structure, which DFT may not use (7 atoms): 11 s on 4 vCPUs (AMD EPYC).", "The learned potential PET-OMat, screening and relaxations of candidate slabs, 4 runs (at most 128 atoms): from 73 s (1 face) to 7.3 min (14 faces) on 16 vCPUs, summing to 12 min.", "r²SCAN single point, 35 runs: from 17 s (42 atoms, 6 k-points, cell with vacuum) to 7.2 min (84 atoms, 35 k-points, cell with vacuum) on 16 vCPUs (AMD EPYC), summing to 56 min.", "r²SCAN single point, 7 runs: from 12 s (7 atoms, 112 k-points) to 26 s (14 atoms, 56 k-points) on 4 vCPUs (AMD EPYC), summing to 2.1 min.", "r²SCAN relaxation in a fixed cell, 7 runs (cell with vacuum): from 71 s (42 atoms, 6 k-points, 13 steps) to 4.2 min (84 atoms, 20 k-points, 5 steps) on 16 vCPUs (AMD EPYC), summing to 16 min.", "r²SCAN single point with band energies, 2 runs (cell with vacuum): 2.9 min (56 atoms, 18 k-points, bands at 22 k-points) and 4.5 min (84 atoms, 15 k-points, bands at 17 k-points) on 16 vCPUs (AMD EPYC).", "r²SCAN single point with band energies, 2 runs (7 atoms, bands at 1 k-point): 7 s (4×4×4 k-mesh) and 9 s (5×5×5 k-mesh) on 4 vCPUs (AMD EPYC).", "HSE06 single point with band energies (7 atoms, 5×5×5 k-mesh, bands at 4 k-points): 32 s on 16 vCPUs (AMD EPYC).", "HSE06 single point, 3 runs (6 k-points, cell with vacuum): from 2.8 min (42 atoms) to 8.7 min (56 atoms) on 16 vCPUs (AMD EPYC), summing to 19 min.", "Together these used 30 vCPU-hours.", "These runs were for 9 cuts of its faces together."]}}